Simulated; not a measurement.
{"formula": "ZrTiCu", "space_group": "P4/mmm", "property": "orbital make-up of the electronic states", "method": {"name": "r²SCAN, with Löwdin's projections of the states", "program": "our DFT code", "known_error": "In our tests on 61 crystals, our DFT code and VASP agreed within 0.05 eV on a centre and 1 point on a share nine times in ten, but another choice of orbitals often changes a share by 10 to 60% of itself, and typically moves a centre by 0.1 eV, or by 0.3 for an early metal's d and 0.7 for a metal's p."}, "notes": ["Our DFT code projects the states on free atoms' orbitals, made orthogonal by Löwdin's method, and our own script averages over energy, so counts and shares are approximate.", "A shell's centre is the mean energy of the middle 80% of its filled states, over all its element's atoms, and its marks are the means around their 10% and 90% points. Its count includes its share of the bonds, so a formally empty shell has one too.", "Energies are from the Fermi level, and states are counted down to −12 eV, or −17 for Zr 4d and Ti 3d. A shell may have gaps between its marks, so its centre is a mean and needn't be a level. Weight in a distant band can pull a mark far out, and the centre too.", "Densities of states are of both spins, and are converged to about 5%, except beside narrow peaks and in dips. Those at the Fermi level are averaged over about 0.1 eV, so beside a steep edge they take in its tail.", "The rest of the states lies in shells that aren't named, such as most elements' outer s, or in no orbital, as between the atoms. Most metals' empty p shells aren't projected on, so their neighbours' counts and shares take in part of that weight."], "caution": "The crystal's structure or ground state is in some doubt; see the notes after the results.", "values": {"filled_shells": {"Zr 4d": {"electrons_per_atom": 3.3, "centre_eV": -1.72, "lower_mark_eV": -4.0, "upper_mark_eV": -0.5}, "Ti 3d": {"electrons_per_atom": 2.9, "centre_eV": -1.41, "lower_mark_eV": -3.7, "upper_mark_eV": -0.4}, "Cu 3d": {"electrons_per_atom": 9.7, "centre_eV": -3.5, "lower_mark_eV": -4.0, "upper_mark_eV": -2.5}}, "states_at_the_fermi_level_per_eV_per_atom": 0.52, "mean_states_per_eV_per_atom_in_ranges_from_the_fermi_level": {"−1.5 to 0 eV": 1.04, "−0.3 to 0 eV": 0.44, "0 to 0.3 eV": 0.72, "0 to 1.5 eV": 1.29}, "shares_at_the_fermi_level_percent": {"Ti 3d": 41, "Zr 4d": 25, "Cu 3d": 5, "the rest": 29}, "states_at_the_fermi_level_per_eV_per_atom_of_its_element": {"Zr 4d": 0.39, "Ti 3d": 0.64, "Cu 3d": 0.071}}, "structure": {"cell": {"a": 3.093, "c": 10.81}, "sites": [["Zr", "2g", 0, 0, 0.3308], ["Ti", "2h", 0.5, 0.5, 0.145], ["Cu", "1a", 0, 0, 0], ["Cu", "1d", 0.5, 0.5, 0.5]], "relaxed_in": "r²SCAN", "starting_structure": "a calculated one from the Open Quantum Materials Database"}, "ground_state": {"method": "r²SCAN", "program": "our DFT code", "energy_above_hull_meV_per_atom": 32, "magnetic_order": "none"}, "notes_on_the_results": {"notes": ["Within 1.5 eV of the Fermi level the density of states, per eV and atom and averaged over about 0.1 eV, is highest (2.29) at +1.40 eV. Within 1.5 eV of the Fermi level it is lowest (0.44) at −0.15 eV.", "The remaining notes are on the crystal's structure and ground state.", "Another structure of this formula, one from OQMD in space group P4/nmm, lies 22 meV per atom below the crystal."]}, "run_times": {"this_property": ["Our DFT code, r²SCAN single point with density of states (6 atoms, 484 k-points, 2,646-point k-mesh for the density of states): 49 s on 4 vCPUs (Intel Xeon)."]}}